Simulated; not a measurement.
{"formula": "C12H12CrO6", "space_group": "R3", "property": "electric field gradients and quadrupole couplings", "method": {"name": "r²SCAN+rVV10", "program": "dft", "known_error": "In our tests on 74 crystals, 83 quadrupole couplings of various elements lay typically 10% from the measured ones, and within 25% four times in five, though small ones can be far off."}, "notes": ["The gradients are for atoms at rest. Vzz is the tensor's principal value of largest size. A coupling is the size of eQVzz/h, for the isotope's tabulated quadrupole moment Q (Stone, IAEA, INDC(NDS)-0833, 2021). A site's number counts its element's sites in the structure's order.", "Our tests had no ²H. Where water or a CH₃, NH₃ or NH₄ group turns, a measured coupling is an average, and can be far smaller.", "The remaining notes are on the crystal's structure and ground state.", "In a crystal of molecules, the gap in r²SCAN+rVV10 was typically 35 to 45% narrower than by G₀W₀ in our tests."], "caution": "Some of these results are doubtful; see the notes after them.", "structure": {"cell": {"a": 12.282, "c": 6.762}, "sites": [["Cr", "3a", 0, 0, -0.0056], ["H", "9b", 0.0087, 0.317, 0.3331], ["H", "9b", 0.0226, 0.5705, 0.8225], ["H", "9b", 0.0325, 0.5417, 0.075], ["H", "9b", 0.2136, 0.7805, 0.9079], ["C", "9b", 0.043, 0.906, 0.8408], ["C", "9b", 0.0641, 0.1327, 0.251], ["C", "9b", 0.0593, 0.5285, 0.9262], ["C", "9b", 0.1321, 0.0676, 0.2507], ["O", "9b", 0.0033, 0.399, 0.8835], ["O", "9b", 0.0712, 0.8438, 0.7492]], "relaxed_in": "r²SCAN+rVV10", "starting_structure": "a measured one from the Crystallography Open Database"}, "values": {"sites": {"Cr": {"Vzz_1e21_V_per_m2": 4.08, "asymmetry": 0.0, "isotope": "53Cr", "quadrupole_coupling_size_MHz": 14.8, "highest_NQR_line_MHz": 7.4}, "H1": {"Vzz_1e21_V_per_m2": 3.07, "asymmetry": 0.17, "isotope": "2H", "quadrupole_coupling_size_MHz": 0.212, "highest_NQR_line_MHz": 0.168}, "H2": {"Vzz_1e21_V_per_m2": 2.69, "asymmetry": 0.09, "isotope": "2H", "quadrupole_coupling_size_MHz": 0.186, "highest_NQR_line_MHz": 0.144}, "H3": {"Vzz_1e21_V_per_m2": 2.6, "asymmetry": 0.09, "isotope": "2H", "quadrupole_coupling_size_MHz": 0.18, "highest_NQR_line_MHz": 0.139}, "H4": {"Vzz_1e21_V_per_m2": 2.86, "asymmetry": 0.07, "isotope": "2H", "quadrupole_coupling_size_MHz": 0.198, "highest_NQR_line_MHz": 0.152}, "C1": {"Vzz_1e21_V_per_m2": -6.24, "asymmetry": 0.06}, "C2": {"Vzz_1e21_V_per_m2": 3.43, "asymmetry": 0.02}, "C3": {"Vzz_1e21_V_per_m2": 3.53, "asymmetry": 0.43}, "C4": {"Vzz_1e21_V_per_m2": 2.38, "asymmetry": 0.25}, "O1": {"Vzz_1e21_V_per_m2": -16.3, "asymmetry": 0.94, "Vzz_axis": "at 88° to the line to its nearest atom, an H", "isotope": "17O", "quadrupole_coupling_size_MHz": 10.1, "highest_NQR_line_MHz": 2.7}, "O2": {"Vzz_1e21_V_per_m2": -1.02, "asymmetry": 0.35, "Vzz_axis": "at right angles to c", "isotope": "17O", "quadrupole_coupling_size_MHz": 0.631, "highest_NQR_line_MHz": 0.185}}}, "ground_state": {"method": "r²SCAN+rVV10", "program": "dft", "energy_above_hull_meV_per_atom": 294, "magnetic_order": "none"}, "notes_on_the_results": {"notes": ["By Löwdin's projections, O1's p orbital along the axis of Vzz holds 1.92 electrons, and the two across it 1.50 each on average; O2's p orbital along the axis of Vzz holds 1.54 electrons, and the two across it 1.54 each on average. These counts move charge from anions to cations, so they compare only between sites with like neighbours, and to about 0.03 electron. In our tests such counts followed large changes of a gradient, but not always those of about 10%.", "Where the asymmetry is near 1, Vzz's sign and axis say little.", "The remaining notes are on the crystal's structure and ground state.", "Its volume ends 8% smaller than in the measured structure from which it began. The calculation leaves out thermal and zero-point expansion."]}, "run_times": {"this_property": ["r²SCAN+rVV10 single point with electric field gradients (31 atoms, 135 k-points): 16 s on 16 vCPUs (Intel Xeon).", "r²SCAN+rVV10 single point (31 atoms, 135 k-points): 16 s on 16 vCPUs (AMD EPYC).", "Together these used 8.5 vCPU-minutes."]}}